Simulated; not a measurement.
{"property": "capture of carriers at a defect's level", "host": "crystalline InGaZnO₄, with Ga and Zn ordered in rows", "formula": "InGaZnO4", "space_group": "P2/m", "defect": "Li on a site of Zn next to Si on a site of Ga", "symbol": "Li_Zn–Si_Ga", "level": "(+1/0)", "series": ["Capture at the levels of Li_Zn–Si_Ga in crystalline InGaZnO₄, with Ga and Zn ordered in rows", "Capture at the (+1/0) level of Li_Zn in crystalline InGaZnO₄, with Ga and Zn ordered in rows, alone and with a neighbouring defect", "Capture at the (+1/0) level of Si_Ga in crystalline InGaZnO₄, with Ga and Zn ordered in rows, alone and with a neighbouring defect"], "method": "Every value is calculated by DFT, and not measured, in our plane-wave PAW DFT code. Each is under its method's name: the screened hybrid HSE06; DD-r²SCAN, which is r²SCAN with a share of 1/ε∞ = 0.247 of unscreened exact exchange; the middle-range hybrid HISS; or plain r²SCAN, whose gap is too narrow. The cell has 168 sites, on r²SCAN's lattice, with one mean-value k-point and smooth cutoffs centred on 510 eV (HSE06 and HISS) and 540 eV (DD-r²SCAN and r²SCAN). Each charge's start came from a search of many sites, shapes and spins in r²SCAN and HSE06, on an earlier build. HSE06 relaxed those starts. To find two states that a downhill path joins, one charge's structure is then given the other charge and relaxed. Each method relaxed both states at those spins, and followed each along the line through the minima, with closed shells kept unpolarised. Lower electronic states were searched for at both minima's structures, and not at the other points. The points take a looser SCF tolerance than the default, which moved a test's energy by under 0.2 meV. Where the carrier leaves its orbital on the defect, the difference of the two curves is extended as a straight line. Levels have Kumagai and Oba's correction (Phys. Rev. B 89, 195205), and count from that method's own band edges. The ions beyond the cell are added, as a second vibration that a point charge displaces, to the relaxation energies, Huang–Rhys factors, light, barriers and cross-sections. Cross-sections follow Alkauskas, Yan and Van de Walle (Phys. Rev. B 90, 075202), on each method's anharmonic curves. All take HSE06's electron–phonon coupling with the bands within 26 meV of the edge, uncorrected for the cell's charge, and a point charge's Sommerfeld factor at HSE06's harmonic mean mass. That analysis is by our own code. There is no spin–orbit coupling, dispersion term, vibrational entropy or narrowing of the gap by vibrations.", "lab_check": {"result": "This kind missed most of the marks that were set before it was compared with measurements. Only its levels passed. The figures are HSE06's, mostly for Si, Ge and GaN, and no gate oxide or silicon nitride was checked.", "levels": "Passed in HSE06 and DD-r²SCAN, and missed in the other two. 55 of 57 were found, and missed by 0.13 eV on average (10% of the gap), and by up to 0.67. DD-r²SCAN's missed by 0.13, HISS's by 0.18 and r²SCAN's by 0.28. Differences within a host missed by 0.14 eV, which is 90% of their mean size, though those over 0.2 eV had the right sign in 93% of pairs. The only three in oxides (Ga₂O₃ and ZnO) were all about 0.4 eV too shallow (34 to 71% of their depth). HSE06's gaps of GaN and AlN are 8% too narrow, and the other hybrids' 5 to 16% too wide. Oxides' gaps may be further off.", "relaxation_energies": "Missed. 20 were too large by 0.17 eV on average (53% of the measured mean), as an offset and not a factor, and the other hybrids' were larger still. In GaN about 0.07 eV of that comes from how the measured ones are defined. Changes within a host were good to 28%, and those over 0.1 eV had the right sign in 96% of pairs. Ten phonon energies were 37% too low, largely as they leave out the ions beyond the cell.", "light": "Missed. All 16 energies were too low, by 0.45 eV on average (17%; DD-r²SCAN's missed by 12% and HISS's by 11%) and by up to 1.3 in ZnO, though changes over 0.2 eV within a host all had the right sign. Ten widths in GaN were within 11% on average, but their order was unreliable.", "cross_sections": "Missed badly. 30 of 44 got a value. The 16 that release under three times their relaxation energy were off by a median factor of 10, and by up to 10⁵. The other 14 were off by a median factor of about 6,000, and by up to 10¹⁰ or more, nearly all too low, as were all 7 at attractive centres.", "barriers": "Missed. The cross-sections' own had a value for only 11, which missed by 0.02 eV on average, or as much as their size. Of the 16 classical barriers on the curves, 8 were under 0.1 eV, and the rest were 0.12 to 2.3 eV. So a high barrier or a small cross-section here doesn't show that the real capture is slow."}, "known_error": "A random sample, of 69 levels of 25 defects, was repeated in HSE06 in a cell about twice as large, at one k-point. In gaps over 2 eV the levels moved by 0.3% of the gap on average, the relaxation energies by 1.5% of their mean and the barriers by 5% of theirs. In narrower gaps those were 1.3%, 7% and 27%, the last mostly in a few cases. Cross-sections typically moved under twofold, but at worst by over 10⁵ (in Ge). By the later, fuller set of those repeats, about one in nine distances between the minima, and one in seven Huang–Rhys factors, moved by 10% or more. Searching 26 crossings in all coordinates changed their barriers by about 20% of their mean, and lowered 5 by over 0.1 eV. In a small cell, VASP's HSE06 repeated 172 sums of the two relaxation energies to 0.3% of their mean in the wider gaps, and to 0.5% in the narrower. In one more it ended in another electronic state, and was 55% higher. A barrier that rests on an extended curve is rough. Searching 61 defects again, with three times the random moves, found a lower state at 7 of their 183 stable charges (4%).", "definitions": "Q is the mass-weighted distance along the straight line from the higher charge's minimum (x = 0) to the lower's (x = 1). A charge's relaxation energy is its energy at the other's structure above its own minimum. Its phonon energy is from the cell's curvature along Q about that minimum, and its Huang–Rhys factor counts the phonons in its relaxation. A barrier on the curves is the least classical energy at which the two states meet, with the carrier at its band's edge. Tunnelling or a crossing off the line can make a real activation energy far lower, and a repulsive centre's field adds to it. Marcus's is (released − λ)²/4λ, for the mean relaxation energy λ, where the two are within twofold. A capture is inverted if it releases more than the final charge's relaxation energy. Light's energies are vertical ones, between the level and that band's edge. They're given where they lie in the gap and both charges keep the carrier on the defect, and don't show that it glows. A width is at half height, for a Gaussian. It takes one vibration along the line for all those in the cell, and so is narrower than they would give wherever soft and stiff ones both take part. A cross-section is for direct capture by many phonons alone, into one final structure, and is the coefficient over √(3kT/m), with the density-of-states mass. It leaves out capture through excited or hydrogen-like states, other vibrations, Auger capture and light, so a real one can be far larger. The carrier is taken to be in its band, though many oxides trap holes by themselves. A host's atom between the sites, with an empty site beside it, has sometimes just swung aside by about 1 Å, with its bonds whole. A small v is a vacancy.", "band_gap_eV": {"HSE06": 3.02, "DD-r²SCAN": 4.08, "HISS": 4.04, "r²SCAN": 1.79}, "level_above_valence_band_eV": {"HSE06": 0.42, "DD-r²SCAN": 1.09, "HISS": 0.98}, "distance_between_the_minima_u½Å": {"HSE06": 4.18, "DD-r²SCAN": 4.27, "HISS": 4.25}, "longest_move_of_an_atom_Å": {"HSE06": 0.33, "DD-r²SCAN": 0.34, "HISS": 0.34}, "part_of_each_relaxation_energy_from_ions_beyond_the_cell_eV": 0.26, "states": [{"charge": 1, "net_spin_μB": 1, "structure_in_HSE06": "One Li lies on a 5-fold site of Zn, with 5 O at 1.92 to 2.38 Å. One Si lies 0.30 Å from a 5-fold site of Ga, with 4 O at 1.64 to 1.67 Å. Those two atoms are 3.24 Å apart.", "relaxation_is_a_rough_one_from_an_extended_curve_in": "HSE06, DD-r²SCAN and HISS", "relaxation_energy_eV": {"HSE06": 1.29, "DD-r²SCAN": 1.46, "HISS": 1.61}, "phonon_energy_meV": {"HSE06": 24, "DD-r²SCAN": 26, "HISS": 27}, "Huang_Rhys_factor": {"HSE06": 46.0, "DD-r²SCAN": 50.0, "HISS": 54.0}}, {"charge": 0, "net_spin_μB": 0, "structure_in_HSE06": "One Li lies on a 5-fold site of Zn, with 5 O at 1.94 to 2.43 Å. One Si lies on a 5-fold site of Ga, with 4 O at 1.64 to 1.68 Å. Those two atoms are 3.37 Å apart.", "relaxation_energy_eV": {"HSE06": 1.42, "DD-r²SCAN": 1.53, "HISS": 1.59}, "phonon_energy_meV": {"HSE06": 30, "DD-r²SCAN": 31, "HISS": 31}, "Huang_Rhys_factor": {"HSE06": 42.0, "DD-r²SCAN": 45.0, "HISS": 46.0}}], "electron_capture": {"reaction": "Li_Zn–Si_Ga(+1) + e⁻ → Li_Zn–Si_Ga(0)", "centre": "attractive", "energy_released_eV": {"HSE06": 2.6, "DD-r²SCAN": 3.0, "HISS": 3.07}, "Marcus's_barrier_eV": {"HSE06": 0.29, "DD-r²SCAN": 0.38, "HISS": 0.34}, "emitted_light_eV": {"HSE06": 1.18, "DD-r²SCAN": 1.47, "HISS": 1.48}, "its_width_at_0_K_eV": {"HSE06": 0.46, "DD-r²SCAN": 0.48, "HISS": 0.49}, "doubts_on_the_cross_section": "An attractive centre often captures much faster through its hydrogen-like states.", "direct_multiphonon_cross_section_at_300_K_cm²": {"HSE06": 7.1e-20, "DD-r²SCAN": 1e-21, "HISS": 1.4e-21}, "its_range_among_the_hybrids_in_decades": 1.9, "in_HSE06": {"coupling_eV_per_u½Å": 0.0096, "coupling_taken_at": "Li_Zn–Si_Ga(+1)", "Sommerfeld_factor_at_300_K": 6.9, "coefficient_at_300_K_cm³_per_s": 1.6e-12, "cross_section_cm²": {"150 K": 9.2e-21, "450 K": 3.9e-19}, "its_activation_energy_near_300_K_eV": 0.1}}, "hole_capture": {"reaction": "Li_Zn–Si_Ga(0) + h⁺ → Li_Zn–Si_Ga(+1)", "centre": "neutral", "energy_released_eV": {"HSE06": 0.42, "DD-r²SCAN": 1.09, "HISS": 0.98}, "barrier_rests_on_an_extended_curve_in": "HSE06, DD-r²SCAN and HISS", "barrier_on_the_curves_eV": {"DD-r²SCAN": 0.03, "HISS": 0.08}, "Marcus's_barrier_eV": {"HSE06": 0.16, "DD-r²SCAN": 0.03, "HISS": 0.06}, "absorbed_light_that_frees_the_carrier_eV": {"HSE06": 1.84, "DD-r²SCAN": 2.62, "HISS": 2.56}, "direct_multiphonon_cross_section_at_300_K_cm²": {"HSE06": 1.4e-18, "DD-r²SCAN": 4.2e-16, "HISS": 6.3e-17}, "its_range_among_the_hybrids_in_decades": 2.5, "in_HSE06": {"coupling_eV_per_u½Å": 0.0047, "coupling_taken_at": "Li_Zn–Si_Ga(+1)", "Sommerfeld_factor_at_300_K": 1.0, "coefficient_at_300_K_cm³_per_s": 1.1e-11, "cross_section_cm²": {"150 K": 3e-20, "450 K": 6.5e-18}, "its_activation_energy_near_300_K_eV": 0.12}}, "agreement_between_methods": {"the_level_lies": {"in the gap's lower half": "HSE06, DD-r²SCAN and HISS"}, "the_lower_barrier_on_the_curves_is": {"the hole's": "HSE06, DD-r²SCAN and HISS"}, "the_electron's_capture_is": {"inverted": "HSE06, DD-r²SCAN and HISS"}, "the_hole's_capture_is": {"not inverted": "HSE06, DD-r²SCAN and HISS"}, "range_of_λ_among_the_hybrids_as_percent_of_its_mean": 17}, "atoms_in_HSE06": {"orbital_that_takes_the_carrier": "By Löwdin's projections at x = 0.5 and one k-point, which can make like atoms differ, it has 63% on O7 (mostly p), 7% on O11 (mostly p) and 5% on O8 (mostly p), and 4% on the half of the atoms that is furthest from the defect.", "bonds_and_near_distances_that_change_most_Å_from_+1_to_0": ["Ga2–O7 2.666 → 2.052", "Ga2–O12 1.841 → 1.991", "O2–Li1 2.115 → 2.234", "O7–Zn1 2.031 → 1.951", "O11–Zn2 2.048 → 1.971", "Ga1–O7 1.922 → 1.852"], "columns": "atom | place at x = 0, in Å from the defect's middle | move to x = 1, in Å | moments at x = 0 and 1, in μB | Bader charges likewise", "nearest_atoms": ["Li1 | 0.86 1.37 0.09 | 0.03 0.13 0.03 | 0.00 0.00 | 0.90 0.90", "Si1 | -0.86 -1.37 -0.09 | -0.01 0.00 0.01 | 0.00 0.00 | 3.29 3.29", "O1 | -2.23 -2.17 0.32 | -0.01 -0.02 -0.02 | 0.00 0.00 | -1.54 -1.54", "O2 | -0.91 0.22 0.31 | -0.02 0.00 0.01 | 0.00 0.00 | -1.56 -1.56", "O3 | 0.53 -2.20 0.32 | 0.00 0.00 -0.01 | 0.00 0.00 | -1.53 -1.53", "O4 | -0.82 -1.38 -1.76 | 0.00 0.01 0.01 | 0.00 0.00 | -1.52 -1.52", "O5 | 2.55 0.61 0.57 | 0.01 0.00 0.00 | 0.00 0.00 | -1.37 -1.37", "O6 | 0.80 1.49 -1.86 | 0.00 -0.01 0.01 | 0.03 0.00 | -1.32 -1.33", "O7 | 0.92 3.38 0.26 | -0.02 0.04 0.33 | 0.80 0.00 | -0.82 -1.37", "O8 | 0.87 1.60 2.46 | 0.01 -0.08 0.09 | 0.03 0.00 | -1.33 -1.35", "O9 | -0.87 -1.39 2.60 | -0.01 -0.02 -0.03 | 0.00 0.00 | -1.33 -1.33", "Zn1 | -0.85 4.37 0.12 | 0.08 -0.04 0.03 | 0.01 0.00 | 1.36 1.35", "Ga1 | 2.56 4.38 0.24 | -0.08 -0.04 0.04 | 0.01 0.00 | 2.00 1.98", "Ga2 | 0.86 3.40 2.92 | 0.02 0.00 -0.29 | 0.01 0.00 | 1.96 1.99", "O10 | -0.83 4.35 -1.85 | -0.01 0.00 0.01 | 0.01 0.00 | -1.30 -1.31", "O11 | 2.38 4.29 2.31 | 0.12 0.06 0.11 | 0.04 0.00 | -1.32 -1.34", "Zn2 | 4.18 3.44 2.78 | 0.02 0.00 0.01 | 0.00 0.00 | 1.36 1.35", "O12 | 0.88 3.44 4.76 | 0.00 0.00 -0.14 | 0.00 0.00 | -1.34 -1.33"]}, "curves_in_HSE06": {"columns": "x | Q in u½Å | the cell's energy in eV above its own minimum, of Li_Zn–Si_Ga(+1) | of Li_Zn–Si_Ga(0). Brackets mark a point that the curve leaves out, as one charge's electrons are changing their state there or before it, and a dash one that wasn't obtained.", "points": ["-1.33 | -5.58 | 2.612 | 5.719", "-1.00 | -4.17 | 1.412 | 4.172", "-0.67 | -2.81 | 0.614 | 2.945", "-0.35 | -1.47 | 0.161 | 1.983", "0.00 | 0.00 | 0.000 | 1.157", "0.25 | 1.05 | 0.074 | 0.699", "0.50 | 2.09 | 0.273 | 0.342", "0.75 | 3.14 | (0.510) | 0.097", "1.00 | 4.18 | (0.524) | 0.000", "1.31 | 5.49 | (0.751) | 0.226", "1.49 | 6.23 | (1.174) | 0.655", "1.67 | 6.97 | (1.981) | 1.472", "1.82 | 7.62 | (3.186) | 2.686"]}, "host_crystal": {"primitive_cell_Å": ["6.6346 0.0248 0.0275", "-1.6479 2.8543 0.0000", "1.6985 0.9806 8.6074"], "supercell_matrix": [[-2, -3, 1], [0, 3, -1], [-1, -3, -1]], "nearest_image_Å": 13.2, "means_over_directions_in_r²SCAN": {"optical_permittivity": 4.05, "static_permittivity": 11.9, "mean_longitudinal_optical_phonon_meV": 70}, "masses_of_one_band_and_valley_in_HSE06": {"electron": {"density_of_states": 0.25, "harmonic_mean": 0.25}, "hole": {"density_of_states": 2.1, "harmonic_mean": 1.7}}}, "notes_on_the_results": {"notes_with_values_in_HSE06_unless_they_name_another_method": ["In r²SCAN a carrier spread over the cell on relaxing, so there are no values."]}, "run_times": ["HSE06 relaxation and search for lower electronic states in our DFT code, 3 runs (168 atoms): 25 to 37 s each on one H100.", "HSE06 in our DFT code: both charges' relaxations, the points of both curves, and the searches for lower electronic states (168 atoms): 246 s on one H100.", "HSE06 relaxation of the perfect supercell, and band edges in the primitive cell, in our DFT code (168 atoms): 20 s on one H200.", "HSE06 electron–phonon couplings with the band edges in our DFT code (168 atoms): 120 s on one H100.", "DD-r²SCAN in our DFT code: both charges' relaxations, the points of both curves, and the searches for lower electronic states (168 atoms): 366 s on one H100.", "DD-r²SCAN relaxation of the perfect supercell, and band edges in the primitive cell, in our DFT code (168 atoms): 27 s on one H200.", "HISS in our DFT code: both charges' relaxations, the points of both curves, and the searches for lower electronic states (168 atoms): 469 s on one H100.", "HISS relaxation of the perfect supercell, and band edges in the primitive cell, in our DFT code (168 atoms): 41 s on one H200.", "r²SCAN in our DFT code: both charges' relaxations, the points of both curves, and the searches for lower electronic states (168 atoms): 873 s on 32 vCPUs (Intel Xeon 6975P-C).", "r²SCAN relaxation of the perfect supercell, and band edges in the primitive cell, in our DFT code (168 atoms): 18 s on 32 vCPUs (AMD EPYC)."]}